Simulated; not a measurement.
{"formula": "Ba3SnO", "space_group": "Pm-3m", "property": "vacancy", "of": {"defect": "Sn vacancy", "charge": 0}, "method": {"name": "r²SCAN+rVV10 supercell, relaxed in a fixed cell", "program": "dft", "known_error": "In 25 pure metals the vacancy's energy was 0.3 eV from the measured one on average and up to 1.1 eV off; no alloy or metallic compound was checked, and of magnetic compounds only two oxides, whose O vacancies were 0.3 and 0.9 eV too high."}, "notes": ["It is in a supercell of 50 atoms that repeats every 12.2 Å.", "Its cell was run without spin, so no moment was looked for. The defect shifts the Fermi level of so small a cell, so the energy can lie 0.5 eV above a lone defect's.", "In the compound the chemical potential of Sn is at most its element's, and wherever it is lower, the vacancy costs less by as much.", "The values leave out spin–orbit coupling."], "caution": "The crystal's structure or ground state is in some doubt; see the notes after the results.", "values": {"formation_energy_with_its_atom_put_in_its_element_eV": 3.67, "the_same_with_no_atom_moved_eV": 3.91, "element_as": "grey Sn (space group Fd-3m)", "change_of_net_moment_muB": null}, "structure": {"cell": {"a": 5.436}, "sites": [["Ba", "3c", 0, 0.5, 0.5], ["Sn", "1a", 0, 0, 0], ["O", "1b", 0.5, 0.5, 0.5]], "relaxed_in": "r²SCAN+rVV10", "starting_structure": "a measured one from the Crystallography Open Database"}, "ground_state": {"method": "r²SCAN+rVV10", "program": "dft", "energy_above_hull_meV_per_atom": 0, "magnetic_order": "none"}, "notes_on_the_results": {"notes": ["Relaxing moves the nearest atoms: 12 Ba by 0.10 Å outwards on average.", "A learned potential (PET-OMat) gave DFT its first guess, and found no other low minimum by pushing the atoms around this vacancy.", "The remaining notes are on the crystal's structure and ground state.", "The ground state's bands, in r²SCAN+rVV10, touch or overlap only slightly, and that functional can close a real gap."]}, "run_times": {"this_property": ["The learned potential PET-OMat, relaxations of a supercell with a vacancy (49 atoms, 1 defect position): 33 s on 16 vCPUs (AMD EPYC).", "r²SCAN+rVV10 relaxation in a fixed cell, 2 runs (18 k-points, 3 steps): 2.1 min (50 atoms) and 3.7 min (49 atoms) on 16 vCPUs (AMD EPYC).", "r²SCAN+rVV10 single point, 3 runs: from 17 s (5 atoms, 1,000 k-points) to 4.1 min (49 atoms, 100 k-points) on 16 vCPUs, summing to 5.8 min.", "r²SCAN+rVV10 single point (5 atoms, 180 k-points): 11 s on 4 vCPUs (AMD EPYC).", "Together these used 3.2 vCPU-hours.", "Its runs, timed or not, include those on the perfect crystal, but not any shared ones behind its element's energy."]}}